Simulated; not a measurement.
{"formula": "Y4Sc3Rh2", "space_group": "C2/m", "property": "a calculation that gave no result", "of": {"calculation": "magnetocrystalline anisotropy", "settings": {"functional": "r2SCAN", "self-consistent": false}}, "method": {"name": "magnetocrystalline anisotropy, for the crystal as relaxed in r²SCAN", "program": "dft"}, "caution": "The crystal's structure or ground state is in some doubt; see the notes after the results.", "structure": {"cell": {"a": 16.101, "b": 3.664, "c": 8.48, "beta": 112.5}, "sites": [["Y", "4i", 0.2293, 0, 0.1613], ["Y", "4i", 0.3819, 0, 0.6145], ["Sc", "2a", 0, 0, 0], ["Sc", "4i", 0.0712, 0, 0.6917], ["Rh", "4i", 0.3868, 0, 0.0685]], "relaxed_in": "r²SCAN", "starting_structure": "a calculated one from the Alexandria database"}, "ground_state": {"method": "r²SCAN", "program": "dft", "energy_above_hull_meV_per_atom": 59, "magnetic_order": "ferromagnetic"}, "notes_on_the_results": {"notes": ["The anisotropy is not settled, since the spins' response to spin–orbit coupling could not be solved.", "The remaining notes are on the crystal's structure and ground state.", "DFT often gives a metal weak moments that the real one lacks, so this one's may not be real."]}, "run_times": {"this_calculation": ["r²SCAN single point with force-theorem magnetic anisotropy, stopped by an error, 2 runs (9 atoms, 200 k-points, spin-polarised): 86 s to 3.4 min each on 16 vCPUs (AMD EPYC)."]}}